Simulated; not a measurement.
{"material": "I4/mmm WSi₂(101) on P6/mmm YCu₅(11-21)", "family": "joints between two conductors", "design": {"substrate": "YCu5", "film": "WSi2", "fit": 1}, "method": "One abrupt interface between two stoichiometric slabs in vacuum, at 0 K, with the film strained to the substrate. Indices are on the axes of each space group's standard setting. Each crystal was relaxed beforehand in r²SCAN+rVV10 in VASP. The learned potential PET-MAD ranked its faces and endings, and with D3 chose the arrangement, and but for magnetic metals and some other magnets set the film's thinning and inner displacements and each slab's far face, which DFT holds as they are. r²SCAN+rVV10 in our DFT code (PAW, 480 eV, dipole correction) relaxed up to 6 Å on each side of the interface, and the same atoms of each slab alone, for up to three pairs of endings. The values are those of the pair with the highest work of separation less the cost of its two cuts, which is the potential's less what the bare slabs gain in DFT.", "check_against_measurements": {"summary": "The works were compared with published values for 30 pairs. The 6 pairs of solid elements, whose values rest on estimated surface energies, were 0.27 J/m² off (root mean square), but the 24 of a metal on a carbide, nitride or boride, mostly measured as liquid drops and then raised by 28% (the median by which the solid metals' calculated surface energies exceed their liquids' measured surface tensions), were 1.3 J/m² too high on average, and their differences hardly beat predicting none (1.15 against 1.26 J/m²). The work functions of 41 faces, nearly all of elements, were 0.31 eV off, and 0.11 eV too low on average. Works between other compounds, and the distance, are unchecked. About a fifth of the library was added after this comparison: most of its magnets, ordered alloys and semimetals, every crystal of over 24 atoms, and those with Pr, Nd or a noble gas.", "properties": {"work of separation": {"bar": "missed, with an error in a change of 1.18 J/m², against a bar of 0.45 and 1.44 for predicting no change", "least_change_taken_as_resolved": "1.45 J/m²"}, "contact potential": {"bar": "missed, with an error in a change of 0.41 eV, against a bar of 0.30 and 0.82 for predicting no change", "least_change_taken_as_resolved": "0.45 eV"}}}, "warnings": ["Nothing tests how far the two crystals would react in time, or whether this interface could be grown. Other faces, endings or oxygen contents can give very different values."], "substrate": {"formula": "YCu5", "space_group": "P6/mmm", "lattice_lengths_A": [4.995, 4.995, 4.01], "face": "(11-21)", "cells_in_the_ending": 1, "outer_planes_before_relaxing": "Cu, YCu₄ at 1.1 Å, Cu at 2.1 Å", "on_the_relaxed_bare_face": "each element's outermost atom lies at a depth of 0.0 Å for Cu and 0.8 Å for Y", "bare_work_function_eV": 4.03}, "film": {"formula": "WSi2", "space_group": "I4/mmm", "lattice_lengths_A": [3.204, 3.204, 7.795], "face": "(101)", "cells_in_the_ending": 1, "outer_planes_before_relaxing": "Si, W at 1.0 Å, Si at 2.0 Å, Si at 3.0 Å", "on_the_relaxed_bare_face": "each element's outermost atom lies at a depth of 0.0 Å for Si and 1.0 Å for W", "note": "The lattice lengths are the unstrained crystal's, and the bare levels the strained film's.", "bare_work_function_eV": 5.15}, "fit": "3 cells of WSi₂(101) on 1 of YCu₅(11-21), with [13-1] along [1-213], in 40.9 Å² and 72 atoms; the film is strained by +2.7% and −1.7% in the plane and +0.1% along its normal", "values": {"work_of_separation_J_per_m2": 3.21, "shortest_distance_across_A": 2.27, "contact_potential_eV": 1.12}, "standard_errors": {"work_of_separation_J_per_m2": 0.04, "contact_potential_eV": 0.06}, "definitions": {"work_of_separation_J_per_m2": "The energy to part the interface into two relaxed slabs, with the film still strained.", "shortest_distance_across_A": "The shortest distance between an atom of the substrate and one of the film.", "contact_potential_eV": "The film's work function less the substrate's, on the bare faces that join.", "standard_errors": "Rough allowances for tied endings, a field in a slab, charge in r²SCAN's bands or a semimetal's gap on the k-mesh. They aren't statistical, and leave out the method's own error."}, "search": ["the learned potential PET-MAD, with D3's dispersion, relaxed 32 placings of 2 pairs of endings, and has a work of separation of 3.58 J/m² for this one", "YCu₅ ends, before relaxing and in one cell of its face, in Cu, YCu₄ at 1.1 Å, Cu at 2.1 Å", "WSi₂ ends, before relaxing and in one cell of its face, in Si, W at 1.0 Å, Si at 2.0 Å, Si at 3.0 Å"], "other_endings": ["in the same DFT with YCu₅ ending in YCu₄, Cu at 1.1 Å, YCu₄ at 2.1 Å, which ranks 0.09 J/m² behind: contact potential +1.24 eV and work of separation 3.13 J/m², with a bare work function of 3.91 eV for YCu₅ and Si–Cu nearest across (its joined cell's furthest atom, of Cu, moved 2.29 Å; less sure, for a rearranged joined cell)", "another pair of endings ties with the first, in this ranking or in the potential's alone, so its values could have come first"], "bonding": "shortest distance across 2.27 Å (Si–Cu, the film's atom first); contacts within 1.17 times their covalent radii and 0.7 Å of both atoms' shortest: Si–Cu 22.0 per nm² at 2.27–2.80 Å, W–Cu 7.3 per nm² at 2.65–2.93 Å, W–Y 4.9 per nm² at 3.27–3.45 Å", "structure": {"cell_A": [[6.405, 0.0, 0.0], [-0.563, 6.381, 0.0], [0.0, 0.0, 38.4]], "symbols": "Y Cu Cu Cu Cu Cu Y Cu Cu Cu Cu Cu Y Cu Cu Cu Cu Cu Y Cu Cu Cu Cu Cu Y Cu Cu Cu Cu Cu Y Cu Cu Cu Cu Cu Si W Si Si W Si Si W Si Si W Si Si W Si Si W Si Si W Si Si W Si Si W Si Si W Si Si W Si Si W Si", "substrate_atoms": 36, "positions_from_the_learned_potential_A": [[0.51, 5.39, 7.73], [4.98, 3.13, 7.63], [3.16, 1.14, 7.62], [0.78, 2.1, 7.71], [3.82, 5.42, 7.71], [2.78, 3.32, 8.64], [5.05, 1.24, 9.72], [2.5, 5.49, 9.75], [0.59, 3.41, 9.75], [4.75, 4.43, 9.72], [1.84, 1.26, 9.72], [0.27, 5.62, 10.77], [2.53, 3.55, 11.82], [0.58, 1.44, 11.83], [4.46, 5.68, 11.83], [2.8, 0.37, 11.83], [5.72, 3.56, 11.83], [4.74, 1.53, 12.87], [-0.0, 5.88, 13.95], [4.46, 3.75, 13.89], [2.49, 1.61, 13.94], [0.28, 2.67, 13.95], [3.18, 5.87, 13.9], [2.22, 3.83, 14.98], [4.44, 1.88, 16.01], [1.98, 6.05, 16.02], [0.02, 3.92, 16.05], [4.18, 5.0, 15.96], [1.26, 1.82, 16.12], [-0.27, 6.14, 16.99], [1.9, 4.15, 18.28], [-0.01, 1.93, 18.35], [3.99, 6.32, 17.98], [2.19, 0.7, 18.19], [4.99, 4.09, 18.03], [4.03, 2.08, 19.04], [0.26, 4.89, 30.78], [4.97, 3.04, 29.82], [5.05, 5.46, 28.93], [1.06, 5.77, 27.94], [5.79, 3.95, 26.92], [-0.53, 6.37, 25.95], [4.23, 4.56, 24.96], [0.23, 4.86, 24.0], [4.96, 3.03, 22.99], [5.07, 5.47, 21.97], [5.71, 1.51, 21.11], [5.84, 3.87, 20.12], [2.58, 2.76, 30.78], [0.89, 0.91, 29.82], [0.96, 3.33, 28.93], [3.39, 3.65, 27.94], [1.71, 1.82, 26.92], [1.79, 4.24, 25.95], [0.14, 2.44, 24.96], [2.55, 2.74, 23.99], [0.87, 0.89, 23.0], [1.0, 3.35, 22.01], [1.06, 5.78, 21.08], [1.69, 1.79, 20.14], [4.9, 0.63, 30.78], [2.65, 5.17, 29.82], [3.29, 1.2, 28.93], [5.71, 1.52, 27.94], [3.47, 6.07, 26.92], [4.12, 2.11, 25.95], [2.47, 0.31, 24.97], [4.87, 0.6, 24.0], [2.63, 5.16, 22.98], [3.31, 1.23, 22.01], [3.41, 3.65, 21.08], [3.4, 6.07, 20.15]], "relaxed_positions_A": [[0.51, 5.39, 7.73], [4.98, 3.13, 7.63], [3.16, 1.14, 7.62], [0.78, 2.1, 7.71], [3.82, 5.42, 7.71], [2.78, 3.32, 8.64], [5.05, 1.24, 9.72], [2.5, 5.49, 9.75], [0.59, 3.41, 9.75], [4.75, 4.43, 9.72], [1.84, 1.26, 9.72], [0.27, 5.62, 10.77], [2.53, 3.55, 11.82], [0.58, 1.44, 11.83], [4.46, 5.68, 11.83], [2.8, 0.37, 11.83], [5.72, 3.56, 11.83], [4.74, 1.53, 12.87], [0.01, 5.88, 13.95], [4.47, 3.76, 13.91], [2.5, 1.61, 13.95], [0.29, 2.67, 13.95], [3.2, 5.87, 13.91], [2.25, 3.82, 14.99], [4.47, 1.85, 16.01], [1.98, 6.05, 16.03], [0.04, 3.93, 16.04], [4.2, 5.02, 15.98], [1.28, 1.82, 16.13], [-0.26, 6.15, 17.0], [1.94, 4.14, 18.24], [0.02, 1.94, 18.36], [4.02, 6.34, 18.04], [2.23, 0.75, 18.21], [5.05, 4.11, 18.04], [4.08, 2.12, 19.08], [0.23, 4.87, 30.86], [4.94, 3.02, 29.91], [5.02, 5.44, 29.02], [1.04, 5.76, 28.03], [5.77, 3.93, 27.0], [-0.56, 6.35, 26.04], [4.19, 4.54, 25.04], [0.2, 4.84, 24.06], [4.94, 3.01, 23.06], [5.02, 5.45, 22.0], [5.68, 1.48, 21.16], [5.8, 3.83, 20.17], [2.56, 2.74, 30.86], [0.86, 0.9, 29.91], [0.94, 3.31, 29.02], [3.36, 3.63, 28.03], [1.68, 1.8, 27.0], [1.77, 4.22, 26.04], [0.11, 2.41, 25.04], [2.52, 2.72, 24.07], [0.85, 0.88, 23.07], [0.96, 3.32, 22.06], [1.01, 5.75, 21.14], [1.65, 1.78, 20.19], [4.88, 0.61, 30.86], [2.62, 5.15, 29.91], [3.26, 1.18, 29.02], [5.68, 1.5, 28.03], [3.44, 6.05, 27.0], [4.09, 2.09, 26.04], [2.44, 0.28, 25.04], [4.85, 0.59, 24.07], [2.6, 5.15, 23.05], [3.27, 1.2, 22.06], [3.36, 3.62, 21.14], [3.34, 6.05, 20.18]], "largest_force_eV_per_A": 0.02}, "run_times": ["structure search with the learned potential PET-MAD and D3 (72 atoms): 104 s on 16 vCPUs (Intel Xeon).", "r²SCAN+rVV10 relaxation of a slab in our DFT code, 5 runs (36 to 72 atoms): 68 to 393 s each on 16 vCPUs (Intel Xeon).", "r²SCAN+rVV10 single point of a slab in our DFT code, 5 runs (36 to 72 atoms): 42 to 239 s each on 16 vCPUs (Intel Xeon)."]}